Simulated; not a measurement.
{"formula": "Ba3PtAs4", "space_group": "Immm", "property": "Bader charges", "method": {"name": "r²SCAN+rVV10, with Bader's analysis of the density", "program": "our DFT code", "known_error": "In our tests on over 100 crystals, our DFT code's and VASP's mean charges of an element differed by 0.01 e in the median, and by about 0.3 e at most, in perchlorates, where our DFT code's match a calculation with all the electrons."}, "notes": ["A Bader charge is not an oxidation state: in a salt it's usually smaller, and in an alloy it also counts how the atoms share the space.", "Our own script averages the atoms' charges, and gives any maximum of the density on a bond between two like atoms of a non-metal or metalloid to those atoms.", "Electrons between the atoms, as in an electride, count as an atom's unless the density has a maximum there.", "The values leave out spin–orbit coupling."], "structure": {"cell": {"a": 5.114, "b": 5.812, "c": 16.095}, "sites": [["Ba", "2a", 0, 0, 0], ["Ba", "4j", 0.5, 0, 0.3088], ["Pt", "2c", 0.5, 0.5, 0], ["As", "8l", 0, 0.2828, 0.3835]], "relaxed_in": "r²SCAN+rVV10", "starting_structure": "a calculated one from the Alexandria database"}, "values": {"mean_charges_e": {"Ba": 1.3, "Pt": -0.59, "As": -0.83}, "mean_basin_volumes_Å3": {"Ba": 29.1, "Pt": 28.6, "As": 30.8}}, "ground_state": {"method": "r²SCAN+rVV10", "program": "our DFT code", "energy_above_hull_meV_per_atom": 69, "magnetic_order": "none"}, "notes_on_the_results": {"notes": ["The remaining notes are on the crystal's structure and ground state.", "Spin–orbit coupling takes the ground state's density of states at the Fermi level from 0.23 to 0.18 per eV per atom."]}, "run_times": {"this_property": ["Our DFT code, r²SCAN+rVV10 single point with Bader charges (8 atoms, 392 k-points): 12 s on 16 vCPUs (Intel Xeon)."]}}